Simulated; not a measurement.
{"formula": "In2SeS2", "space_group": "I4_1md", "property": "Bader charges", "method": {"name": "r²SCAN+rVV10, with Bader's analysis of the density", "program": "our DFT code", "known_error": "In our tests on over 100 crystals, our DFT code's and VASP's mean charges of an element differed by 0.01 e in the median, and by about 0.3 e at most, in perchlorates, where our DFT code's match a calculation with all the electrons."}, "notes": ["A Bader charge is not an oxidation state: in a salt it's usually smaller, and in an alloy it also counts how the atoms share the space.", "Our own script averages the atoms' charges, and gives any maximum of the density on a bond between two like atoms of a non-metal or metalloid to those atoms.", "The remaining notes are on the crystal's structure and ground state.", "The gap in r²SCAN+rVV10 is typically 20 to 30% too narrow, by our tests."], "values": {"mean_charges_e": {"In": 1.24, "Se": -0.73, "S": -0.88}, "mean_basin_volumes_Å3": {"In": 19.4, "Se": 45.1, "S": 32.8}}, "structure": {"cell": {"a": 7.323, "c": 11.256}, "sites": [["In", "8b", 0, 0.2339, 0], ["Se", "4a", 0, 0, 0.6068], ["S", "8b", 0, 0.2498, 0.2192]], "relaxed_in": "r²SCAN+rVV10", "starting_structure": "a calculated one, made by putting other elements into a structure from the Materials Project or the Crystallography Open Database and relaxing it with the learned potential PET-OMat"}, "ground_state": {"method": "r²SCAN+rVV10", "program": "our DFT code", "energy_above_hull_meV_per_atom": 70, "magnetic_order": "none"}, "run_times": {"this_property": ["Our DFT code, r²SCAN+rVV10 single point with Bader charges (10 atoms, 5×5×5 k-mesh): 25 s on 4 vCPUs (AMD EPYC)."]}}